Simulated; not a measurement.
{"formula": "BiTeCl", "space_group": "P6_3mc", "property": "relaxed structure and ground state", "method": {"name": "RPBE", "program": "dft", "in_general": "The crystal is relaxed with density functional theory in a plane-wave PAW code, using RPBE, a GGA functional, with spin. DFT starts from a learned potential's guess (PET-MAD or PET-OMat) where that lies near the starting structure, and from the starting structure too where the guess goes far. A few collinear magnetic orders are tried wherever a moment survives, and the relaxation keeps the starting symmetry unless such an order lowers it. All this is at 0 K, for perfectly ordered crystals, without zero-point energy, spin–orbit coupling, a Hubbard U or long-range dispersion forces.", "caveats": ["Spin–orbit coupling, which is left out, may narrow or close this gap. In our tests on 266 insulators with bismuth, pooled over methods from PBE and r²SCAN to hybrids and G₀W₀, it took 0.45 eV off the gap in the median, and up to 1.7."]}, "caution": "Some of these results are doubtful; see the notes after them.", "values": {"volume_Å3_per_atom": 43.66, "density_g_per_cm3": 4.72, "formation_energy_eV_per_atom": -0.623, "band_gap_eV": 1.67, "least_direct_gap_eV": 1.81, "magnetic_order": "none"}, "structure": {"cell": {"a": 4.366, "c": 15.87}, "sites": [["Bi", "2b", "1/3", "2/3", 0], ["Te", "2b", "1/3", "2/3", 0.3894], ["Cl", "2a", 0, 0, 0.1043]], "relaxed_in": "RPBE", "starting_structure": "a calculated one from the Materials Project", "before_relaxation": {"space_group": "P6_3mc", "cell": {"a": 4.284, "c": 13.09}, "sites": [["Bi", "2b", "1/3", "2/3", 0], ["Te", "2b", "1/3", "2/3", 0.3668], ["Cl", "2a", 0, 0, 0.126]]}}, "notes_on_the_results": {"notes": ["Relaxed BiTeCl: space group P6_3mc, 6 atoms in the primitive cell, 43.66 Å³ per atom, 4.72 g/cm³", "Neighbours: Bi has 3 Cl at 3.02 Å and 3 Te at 3.07 Å. Te has 3 Bi at 3.07 Å. Cl has 3 Bi at 3.02 Å.", "The strongest bonds, judged by their lengths, form layers, and the shortest contact between those is Te–Cl at 5.18 Å.", "Formation energy: −0.623 eV per atom, from rhombohedral Bi (space group R-3m), trigonal Te (space group P3_121) and Cl₂ molecules.", "Magnetism: no moments survive from a start with parallel spins.", "Band gap (RPBE): 1.67 eV, indirect, from a point near k = (0.08, 0.08, 0) to Γ. At their nearest, the two edges' k-points lie 0.22 Å⁻¹ apart. The least direct gap is 1.81 eV, at Γ. Spin–orbit coupling, which is left out, may narrow or close this gap. In our tests on 266 insulators with bismuth, pooled over methods from PBE and r²SCAN to hybrids and G₀W₀, it took 0.45 eV off the gap in the median, and up to 1.7. Here k is in the reciprocal axes of the conventional cell."], "on_the_method": {"caveats": ["Its layers, chains or molecules are all but unbound in this functional, so its volume probably depends on where the relaxation stopped."]}}, "run_times": {"this_calculation": ["RPBE single point (6 atoms, 54 k-points, spin-polarised): 6 s on 4 vCPUs (AMD EPYC).", "RPBE relaxation, 3 runs (6 atoms): from 15 s (54 k-points, 10 steps) to 17 s (243 k-points, 2 steps) on 4 vCPUs (AMD EPYC), summing to 49 s.", "RPBE single point with band energies, 3 runs (6 atoms, 54 k-points): from 13 s (bands at 8 k-points) to 23 s (bands at 47 k-points) on 4 vCPUs (AMD EPYC), summing to 51 s.", "Together these used 7.1 vCPU-minutes."]}}